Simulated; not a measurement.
{"formula": "Sr5PdP", "space_group": "P2_1/m", "property": "Bader charges", "method": {"name": "r²SCAN+rVV10, with Bader's analysis of the density", "program": "our DFT code", "known_error": "In our tests on over 100 crystals, our DFT code's and VASP's mean charges of an element differed by 0.01 e in the median, and by about 0.3 e at most, in perchlorates, where our DFT code's match a calculation with all the electrons."}, "notes": ["Sites are numbered by element in the order of the structure's list, and are given only where an element's atoms differ by 0.05 e or more.", "A Bader charge is not an oxidation state: in a salt it's usually smaller, and in an alloy it also counts how the atoms share the space.", "Our own script averages the atoms' charges, and gives any maximum of the density on a bond between two like atoms of a non-metal or metalloid to those atoms.", "Electrons between the atoms, as in an electride, count as an atom's unless the density has a maximum there."], "values": {"mean_charges_e": {"Sr": 0.9, "Pd": -2.37, "P": -2.16}, "charges_of_unlike_sites_e": {"Sr1": 1.17, "Sr2": 0.5, "Sr3": 0.76, "Sr4": 0.86, "Sr5": 1.23}, "mean_basin_volumes_Å3": {"Sr": 35.2, "Pd": 55.8, "P": 46.5}}, "structure": {"cell": {"a": 8.143, "b": 4.317, "c": 15.847, "beta": 91.35}, "sites": [["Sr", "2e", 0.094, 0.25, 0.2159], ["Sr", "2e", 0.1354, 0.25, 0.5938], ["Sr", "2e", 0.3996, 0.25, 0.7934], ["Sr", "2e", 0.6303, 0.25, 0.5813], ["Sr", "2e", 0.7856, 0.25, 0.0033], ["Pd", "2e", 0.6128, 0.25, 0.3644], ["P", "2e", 0.0772, 0.25, 0.8816]], "relaxed_in": "r²SCAN+rVV10", "starting_structure": "a calculated one from the Alexandria database"}, "ground_state": {"method": "r²SCAN+rVV10", "program": "our DFT code", "energy_above_hull_meV_per_atom": 69, "magnetic_order": "none"}, "run_times": {"this_property": ["Our DFT code, r²SCAN+rVV10 single point with Bader charges (14 atoms, 180 k-points): 34 s on 16 vCPUs (AMD EPYC)."]}}